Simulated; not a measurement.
{"material": "amorphous SiO₂/largely crystalline HfO₂ with an oxide layer of La, at 10.9×10¹⁴ cations/cm²", "family": "thinner and thicker dipole layers between amorphous silica and largely crystalline hafnia", "design": {"dopant": "La", "codopant": null, "share": 50, "cations": 12}, "added_cations_1e14_per_cm2": {"La": 10.88}, "method": "Learned potentials made this structure. NEP89 quenched the two films, and PET-MAD relaxed them, and then, with every mass set to 25 u, melted the middle of the stack at 5000 K, held it at 3200 K for 4.5 ps, cooled it to 1400 K in 9 ps and then to 100 K, and relaxed it. r²SCAN at 500 eV (PAW, Γ point, dipole correction) then relaxed it for up to 12 steps, towards 0.12 eV/Å. Atoms tagged 0 stayed where the potentials put them, and those tagged 2 moved as one body. The undoped stacks' and crystalline oxides' values were calculated beforehand in the DFT code, with the same PAW files. A threshold shift is the vacuum step of a blank, which is the same stack with a layer of HfO₂, less this stack's. The blank's layer has as many cations as this one. What HSE06 adds to the blank is taken from a blank with eight. No cell was tested for whether bonds still join the silica to the hafnia.", "check_against_measurements": "At this dose the method failed its check. With La, Al and Y, mean shifts from the blank were 0.37 V off, where predicting no shift gives 0.29, though the three came out in the measured order. From the stack with no layer, which wasn't the check's zero, they were 0.20 V off. The measured values were interpolated or scaled from other doses, and the other elements and quantities are unchecked at this one. Measured with La alone, in other stacks: −55 mV for each 10¹⁴/cm² (Suarez-Segovia et al., IEEE Electron Device Letters), and −0.35 V from a cap of unknown dose (Sato et al., VLSI Symposium 2008).", "limits": "There is no silicon channel, gate metal or fixed charge, and the layer was put at the interface by hand. The potentials have no explicit long-range electrostatics. PET-MAD's energies favour large dipoles more than r²SCAN's do, so it probably exaggerates differences between layers. The slab's free faces can set its gap. The melt's height is fixed by an assumed volume for each oxide, which the added thickness mostly repeats.", "note": "This is one small glass. Its step scatters from glass to glass by 0.6 to 1.2 V, depending on the layer, so only the mean of many is a prediction. A state's shares are as the DFT code divides it among the atoms, and another division would give other shares.", "zero_of_the_shifts": "The blank only adds HfO₂ to HfO₂, which should shift nothing, yet its vacuum step lies 0.41 ± 0.05 V from that of the stack with no layer, for an unknown cause. So the zero of these shifts is unsure by about that much, and those from the blank were mostly more negative than the measured ones.", "threshold_shift_of_all_cells_V": {"mean": -0.911, "standard_error": 0.063, "cells": 128, "mean_from_the_stack_with_no_layer": -0.501}, "r2SCAN": {"vacuum_step_hafnia_less_silica_eV": -0.148, "slab_gap_eV": 4.16, "highest_filled_state_shares": {"O": 0.95, "Si": 0.0, "Hf": 0.03, "La": 0.02}, "lowest_empty_state_shares": {"O": 0.39, "Si": 0.02, "Hf": 0.43, "La": 0.17}, "threshold_shift_V": -0.921, "largest_force_left_eV_per_angstrom": 0.119, "dopants": {"La": {"effective_coordination_number": 5.15, "oxygen_bond_angstrom": 2.413, "share_of_its_oxygens_on_Si": 0.38, "share_of_its_oxygens_on_Hf": 0.56}}, "Si_O_Si_bridges": 42, "oxygens_on_one_Si": 12, "O_O_bonds": 0}, "HSE06_on_that_structure": {"vacuum_step_hafnia_less_silica_eV": -0.211, "slab_gap_eV": 5.202}, "structure_from_the_learned_potentials": {"cell_angstrom": [10.5, 10.5, 30.0], "elements": "O O Si O Si O Si O O O O Si O Si O O Si O O O O O O Si O O O O Si O O O Si Si Si O O Si O O Si O Si O O Si Si O O Si O Si Si O Si Si O O O O O O O O O O O Si O O Si Si O O Hf Hf O O O Hf Hf O O O O Hf Hf O Hf O Hf Hf O O O O O O O Hf Hf O O O O O O O O O Hf Hf O O O Hf Hf O O Hf O Hf O O O O Hf O Hf Hf O Hf Hf O O O O O Hf O Hf O O O O O La La O O La O O O O La La O La La O O O O O La La O La O La La O O", "tags": "000011001110110101010000001100001000010110110011101011110100011001001010111221221112122122212111212211112111122112121222212221112221122212121221111111111111111111111111111111", "positions_angstrom": [[2.664, 7.051, 7.315], [5.564, 3.476, 7.786], [6.219, 0.589, 6.816], [2.446, 10.055, 8.726], [5.795, 2.616, 10.93], [5.157, 8.504, 11.492], [6.163, 3.412, 6.285], [1.375, 8.033, 5.282], [0.089, 7.152, 12.025], [6.601, 6.818, 9.773], [2.617, 6.479, 12.002], [8.824, 4.387, 7.104], [5.588, 5.963, 11.905], [9.298, 0.201, 13.822], [7.292, 1.156, 7.928], [2.433, 1.714, 11.652], [5.41, 6.345, 5.792], [4.068, 6.965, 9.719], [6.736, 7.254, 5.483], [0.188, 10.078, 9.955], [0.376, 8.959, 7.533], [8.032, 5.595, 7.783], [9.531, 3.603, 8.344], [0.558, 3.048, 8.366], [3.46, 4.846, 8.364], [6.916, 9.828, 6.081], [9.126, 6.768, 9.902], [7.284, 2.802, 10.251], [0.179, 8.973, 5.935], [4.008, 6.889, 5.098], [3.392, 2.081, 8.386], [5.607, 4.732, 5.468], [1.091, 2.552, 11.37], [7.649, 8.38, 6.274], [3.836, 6.4, 8.242], [9.908, 4.815, 5.963], [5.872, 1.86, 5.819], [9.24, 6.36, 11.483], [5.21, 6.528, 7.391], [1.447, 7.86, 9.852], [9.666, 0.257, 10.971], [7.77, 8.082, 7.884], [5.349, 7.134, 10.725], [7.109, 5.09, 14.075], [9.162, 8.438, 5.636], [3.307, 0.58, 7.764], [7.896, 6.801, 8.847], [9.364, 9.512, 14.918], [10.155, 1.755, 11.355], [0.934, 4.253, 5.857], [2.126, 8.969, 12.201], [4.21, 3.451, 8.65], [7.226, 1.303, 9.533], [8.041, 7.05, 12.41], [1.085, 9.176, 8.974], [6.729, 6.339, 13.096], [0.987, 2.714, 5.236], [4.64, 3.547, 10.227], [1.383, 4.032, 7.387], [1.86, 5.415, 5.224], [4.829, 0.07, 7.512], [1.186, 3.132, 9.833], [8.258, 0.297, 10.187], [2.594, 0.757, 6.309], [7.766, 3.491, 6.304], [0.018, 1.245, 14.11], [0.278, 0.039, 5.428], [2.464, 6.873, 5.695], [6.016, 7.362, 14.117], [0.528, 1.597, 7.617], [1.587, 7.62, 11.484], [1.073, 1.298, 6.088], [4.167, 5.285, 14.389], [0.224, 4.562, 15.348], [8.999, 5.13, 20.684], [2.232, 8.573, 24.481], [0.762, 8.576, 23.088], [8.67, 3.18, 16.543], [8.732, 8.584, 22.881], [2.234, 1.571, 24.481], [7.414, 8.637, 20.966], [7.361, 6.583, 21.318], [3.704, 1.972, 19.363], [1.086, 10.324, 24.902], [7.505, 3.626, 20.546], [2.233, 5.069, 24.479], [10.15, 3.322, 23.366], [5.941, 8.416, 19.725], [7.486, 5.074, 24.465], [3.531, 6.822, 24.851], [4.896, 6.823, 23.376], [5.427, 1.641, 20.497], [3.53, 10.322, 24.856], [9.698, 4.648, 18.75], [10.403, 6.578, 21.24], [2.312, 9.869, 16.489], [8.733, 1.573, 22.883], [2.177, 4.163, 18.009], [0.765, 5.072, 23.082], [4.894, 10.323, 23.378], [5.948, 5.247, 20.583], [6.548, 0.466, 16.402], [2.113, 9.732, 20.722], [2.191, 7.235, 19.976], [3.478, 8.577, 22.895], [5.891, 4.14, 16.828], [4.577, 6.683, 21.268], [10.029, 3.371, 21.24], [9.985, 10.388, 21.168], [6.008, 8.574, 23.082], [4.897, 3.322, 23.375], [5.712, 5.822, 15.684], [7.162, 6.885, 16.618], [6.01, 1.571, 23.089], [4.496, 4.987, 19.189], [10.151, 6.823, 23.364], [3.837, 8.607, 20.543], [8.783, 6.826, 24.834], [6.34, 10.321, 24.9], [7.485, 8.574, 24.467], [8.736, 5.075, 22.88], [8.544, 7.233, 18.004], [1.086, 3.323, 24.902], [8.781, 10.326, 24.844], [3.482, 1.57, 22.895], [4.988, 3.455, 21.299], [0.513, 8.542, 20.474], [4.752, 10.348, 21.246], [7.488, 1.572, 24.471], [10.148, 10.326, 23.368], [3.53, 3.319, 24.851], [7.636, 3.592, 18.207], [8.91, 1.57, 20.762], [6.01, 5.074, 23.081], [6.341, 3.327, 24.896], [1.088, 6.82, 24.897], [10.172, 6.961, 16.969], [8.781, 3.325, 24.836], [0.292, 3.796, 17.167], [3.482, 5.069, 22.895], [4.173, 3.346, 17.899], [0.764, 1.574, 23.086], [6.342, 6.825, 24.895], [8.931, 8.102, 19.878], [9.443, 9.977, 12.354], [8.034, 9.11, 17.696], [5.719, 9.008, 17.345], [3.424, 4.395, 12.54], [5.692, 1.081, 10.193], [8.834, 1.916, 18.827], [5.772, 1.769, 14.863], [0.567, 9.096, 18.6], [9.21, 4.84, 11.898], [1.627, 7.508, 14.966], [8.019, 1.205, 13.963], [3.898, 10.466, 11.645], [2.529, 5.103, 20.585], [5.427, 2.609, 12.462], [10.01, 7.196, 14.695], [2.07, 7.666, 17.306], [4.164, 0.08, 13.922], [3.688, 9.156, 18.625], [3.808, 2.275, 16.219], [4.37, 7.242, 16.323], [0.708, 1.852, 17.018], [8.877, 0.54, 16.859], [3.645, 7.828, 13.963], [1.106, 3.667, 12.53], [2.151, 0.97, 15.066], [6.034, 2.392, 18.686], [2.045, 0.443, 18.635], [9.401, 3.471, 13.778], [7.416, 5.58, 19.011], [7.226, 0.441, 20.709]]}, "structure_after_r2SCAN": {"cell_angstrom": [10.5, 10.5, 30.0], "elements": "O O Si O Si O Si O O O O Si O Si O O Si O O O O O O Si O O O O Si O O O Si Si Si O O Si O O Si O Si O O Si Si O O Si O Si Si O Si Si O O O O O O O O O O O Si O O Si Si O O Hf Hf O O O Hf Hf O O O O Hf Hf O Hf O Hf Hf O O O O O O O Hf Hf O O O O O O O O O Hf Hf O O O Hf Hf O O Hf O Hf O O O O Hf O Hf Hf O Hf Hf O O O O O Hf O Hf O O O O O La La O O La O O O O La La O La La O O O O O La La O La O La La O O", "tags": "000011001110110101010000001100001000010110110011101011110100011001001010111221221112122122212111212211112111122112121222212221112221122212121221111111111111111111111111111111", "positions_angstrom": [[2.664, 7.051, 7.315], [5.564, 3.476, 7.786], [6.219, 0.589, 6.816], [2.446, 10.055, 8.726], [5.747, 2.552, 10.935], [5.155, 8.446, 11.526], [6.163, 3.412, 6.285], [1.375, 8.033, 5.282], [0.035, 7.159, 12.015], [6.57, 6.802, 9.751], [2.549, 6.416, 11.961], [8.824, 4.387, 7.104], [5.546, 5.876, 11.858], [9.182, 0.054, 13.774], [7.292, 1.156, 7.928], [2.352, 1.573, 11.563], [5.41, 6.345, 5.792], [4.051, 6.97, 9.713], [6.736, 7.254, 5.483], [0.15, 10.054, 9.919], [0.376, 8.959, 7.533], [8.032, 5.595, 7.783], [9.531, 3.603, 8.344], [0.558, 3.048, 8.366], [3.46, 4.846, 8.364], [6.916, 9.828, 6.081], [9.096, 6.745, 9.909], [7.253, 2.743, 10.294], [0.179, 8.973, 5.935], [4.008, 6.889, 5.098], [3.392, 2.081, 8.386], [5.607, 4.732, 5.468], [1.026, 2.444, 11.344], [7.649, 8.38, 6.274], [3.836, 6.4, 8.242], [9.908, 4.815, 5.963], [5.872, 1.86, 5.819], [9.208, 6.326, 11.487], [5.21, 6.528, 7.391], [1.428, 7.842, 9.841], [9.6, 0.181, 10.935], [7.77, 8.082, 7.884], [5.329, 7.092, 10.729], [7.044, 4.928, 14.003], [9.162, 8.438, 5.636], [3.307, 0.58, 7.764], [7.877, 6.797, 8.85], [9.264, 9.343, 14.844], [10.069, 1.693, 11.3], [0.934, 4.253, 5.857], [2.103, 8.92, 12.206], [4.21, 3.451, 8.65], [7.19, 1.264, 9.534], [7.974, 6.964, 12.412], [1.087, 9.166, 8.974], [6.664, 6.214, 13.073], [0.987, 2.714, 5.236], [4.635, 3.523, 10.227], [1.383, 4.032, 7.387], [1.86, 5.415, 5.224], [4.829, 0.07, 7.512], [1.158, 3.116, 9.843], [8.19, 0.213, 10.156], [2.594, 0.757, 6.309], [7.766, 3.491, 6.304], [-0.111, 1.115, 14.068], [0.278, 0.039, 5.428], [2.464, 6.873, 5.695], [5.93, 7.194, 14.12], [0.528, 1.597, 7.617], [1.543, 7.59, 11.478], [1.073, 1.298, 6.088], [4.091, 5.094, 14.329], [0.064, 4.377, 15.32], [8.829, 4.891, 20.665], [2.045, 8.346, 24.441], [0.575, 8.349, 23.048], [8.516, 2.962, 16.506], [8.546, 8.357, 22.84], [2.047, 1.344, 24.441], [7.253, 8.391, 20.949], [7.172, 6.361, 21.307], [3.53, 1.766, 19.345], [0.9, 10.097, 24.862], [7.346, 3.38, 20.535], [2.046, 4.842, 24.439], [9.963, 3.095, 23.326], [5.781, 8.191, 19.703], [7.3, 4.847, 24.425], [3.344, 6.594, 24.811], [4.709, 6.596, 23.335], [5.243, 1.429, 20.483], [3.343, 10.095, 24.816], [9.509, 4.431, 18.71], [10.247, 6.343, 21.196], [2.166, 9.674, 16.426], [8.546, 1.346, 22.843], [1.984, 3.962, 18.037], [0.578, 4.844, 23.042], [4.707, 10.096, 23.338], [5.769, 5.028, 20.549], [6.455, 0.284, 16.414], [1.938, 9.513, 20.687], [2.015, 7.041, 19.891], [3.292, 8.35, 22.855], [5.734, 3.909, 16.761], [4.388, 6.465, 21.226], [9.867, 3.143, 21.199], [9.794, 10.158, 21.126], [5.822, 8.347, 23.042], [4.71, 3.095, 23.335], [5.604, 5.626, 15.646], [7.076, 6.606, 16.585], [5.824, 1.344, 23.049], [4.325, 4.798, 19.14], [9.965, 6.596, 23.324], [3.672, 8.399, 20.496], [8.597, 6.599, 24.793], [6.153, 10.094, 24.86], [7.299, 8.347, 24.427], [8.55, 4.848, 22.84], [8.424, 6.964, 17.982], [0.899, 3.096, 24.862], [8.595, 10.099, 24.804], [3.296, 1.343, 22.855], [4.799, 3.248, 21.259], [0.338, 8.333, 20.416], [4.57, 10.13, 21.211], [7.301, 1.345, 24.431], [9.961, 10.099, 23.328], [3.344, 3.092, 24.811], [7.481, 3.363, 18.175], [8.718, 1.346, 20.73], [5.824, 4.847, 23.041], [6.154, 3.1, 24.856], [0.902, 6.593, 24.856], [10.071, 6.721, 16.964], [8.594, 3.098, 24.796], [0.118, 3.6, 17.138], [3.296, 4.842, 22.855], [4.012, 3.148, 17.898], [0.578, 1.347, 23.046], [6.155, 6.598, 24.855], [8.76, 7.852, 19.844], [9.37, 9.874, 12.292], [7.925, 8.839, 17.635], [5.621, 8.806, 17.324], [3.309, 4.295, 12.484], [5.637, 1.048, 10.14], [8.666, 1.691, 18.795], [5.696, 1.66, 14.927], [0.38, 8.929, 18.555], [9.239, 4.811, 11.912], [1.546, 7.278, 14.936], [7.889, 1.045, 13.905], [3.92, 10.413, 11.701], [2.332, 4.906, 20.536], [5.323, 2.454, 12.449], [9.92, 6.988, 14.69], [1.959, 7.482, 17.286], [4.09, -0.009, 13.954], [3.547, 8.973, 18.584], [3.643, 2.099, 16.218], [4.278, 7.04, 16.291], [0.552, 1.659, 16.991], [8.796, 0.292, 16.852], [3.55, 7.72, 13.975], [1.049, 3.501, 12.555], [2.029, 0.82, 15.035], [5.852, 2.216, 18.679], [1.892, 0.25, 18.599], [9.272, 3.312, 13.742], [7.236, 5.338, 19.004], [7.04, 0.227, 20.665]]}, "run_times": ["melt and quench of 2 cells with the learned potential PET-MAD, 64 runs (174 atoms): 2,395 to 6,739 s each on 4 vCPUs (AMD EPYC, Intel Xeon).", "r²SCAN relaxation, 128 runs (174 atoms): 139 to 1,175 s each on 16 vCPUs (AMD EPYC, Intel Xeon).", "HSE06 single point, 4 runs (174 atoms): 492 to 1,382 s each on 16 vCPUs (AMD EPYC, Intel Xeon)."]}